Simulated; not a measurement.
{"formula": "C20H16N14Ni", "space_group": "P-1", "property": "electric field gradients and quadrupole couplings", "method": {"name": "r²SCAN+rVV10", "program": "our DFT code", "known_error": "In our tests on 74 crystals, none a known magnet or with a U, 83 quadrupole couplings lay typically 10% from the measured ones, but small ones can be far off, and in four salts with nearly degenerate d orbitals Fe's Mössbauer splittings were mostly 1.6 to 3 times too large."}, "notes": ["The gradients are for atoms at rest. Vzz is the tensor's principal value of largest size. A coupling is the size of eQVzz/h, for the isotope's tabulated quadrupole moment Q (Stone, IAEA, INDC(NDS)-0833, 2021). A site's number counts its element's sites in the structure's order.", "The gradient at Ni is less sure than the known error says. In our repeats of gradients over 0.3 × 10²¹ V/m² that passed our other checks, our DFT code's and VASP's sizes differed by over a quarter at 17 of 48 sites of Ni and 12 of 44 of Ir, against 4% of all others.", "The gradients are those of the magnetic state, whose order, uneven filling of the orbitals or slight distortion can give a site a gradient or an asymmetry that the structure's symmetry forbids. Where it makes a site's atoms differ, the largest is given. An NQR line leaves out the hyperfine field of that order, which would split it.", "Our tests had no ²H, and no ¹⁴N in a molecule. Where water or a CH₃, NH₃ or NH₄ group turns, a measured coupling is an average, and can be far smaller.", "The remaining notes are on the crystal's structure and ground state.", "Without a U, the gap in r²SCAN+rVV10 of a compound with moments on an open d shell can be several times too narrow.", "r²SCAN+rVV10 can choose the wrong magnetic order, or give one to a crystal that really has none."], "caution": "The crystal's structure or ground state is in some doubt; see the notes after the results.", "values": {"sites": {"Ni": {"Vzz_1e21_V_per_m2": -1.28, "asymmetry": 0.69, "isotope": "61Ni", "quadrupole_coupling_size_MHz": 5.01, "highest_NQR_line_MHz": 2.7}, "C1": {"Vzz_1e21_V_per_m2": -2.68, "asymmetry": 0.18}, "C2": {"Vzz_1e21_V_per_m2": 3.25, "asymmetry": 0.58}, "C3": {"Vzz_1e21_V_per_m2": -2.57, "asymmetry": 0.1}, "C4": {"Vzz_1e21_V_per_m2": 3.35, "asymmetry": 0.69}, "C5": {"Vzz_1e21_V_per_m2": 3.78, "asymmetry": 0.11}, "C6": {"Vzz_1e21_V_per_m2": 3.6, "asymmetry": 0.77}, "C7": {"Vzz_1e21_V_per_m2": 3.98, "asymmetry": 0.09}, "C8": {"Vzz_1e21_V_per_m2": 4.11, "asymmetry": 0.04}, "C9": {"Vzz_1e21_V_per_m2": 3.55, "asymmetry": 0.63}, "C10": {"Vzz_1e21_V_per_m2": 3.72, "asymmetry": 0.1}, "N1": {"Vzz_1e21_V_per_m2": 2.36, "asymmetry": 0.73, "Vzz_axis": "at 84° to its shortest bond (to C)", "isotope": "14N", "quadrupole_coupling_size_MHz": 1.17, "highest_NQR_line_MHz": 1.09}, "N2": {"Vzz_1e21_V_per_m2": -11.5, "asymmetry": 0.01, "Vzz_axis": "at 48° to its shortest bond (to C)", "isotope": "14N", "quadrupole_coupling_size_MHz": 5.67, "highest_NQR_line_MHz": 4.27}, "N3": {"Vzz_1e21_V_per_m2": -8.43, "asymmetry": 0.1, "Vzz_axis": "at 49° to its shortest bond (to C)", "isotope": "14N", "quadrupole_coupling_size_MHz": 4.17, "highest_NQR_line_MHz": 3.23}, "N4": {"Vzz_1e21_V_per_m2": 8.03, "asymmetry": 0.39, "Vzz_axis": "at 28° to its shortest bond (to C)", "isotope": "14N", "quadrupole_coupling_size_MHz": 3.97, "highest_NQR_line_MHz": 3.36}, "N5": {"Vzz_1e21_V_per_m2": -4.54, "asymmetry": 0.5, "Vzz_axis": "towards a neighbouring C", "isotope": "14N", "quadrupole_coupling_size_MHz": 2.25, "highest_NQR_line_MHz": 1.97}, "N6": {"Vzz_1e21_V_per_m2": -8.27, "asymmetry": 0.12, "Vzz_axis": "at 49° to its shortest bond (to C)", "isotope": "14N", "quadrupole_coupling_size_MHz": 4.09, "highest_NQR_line_MHz": 3.19}, "N7": {"Vzz_1e21_V_per_m2": -11.6, "asymmetry": 0.02, "Vzz_axis": "at 48° to its shortest bond (to C)", "isotope": "14N", "quadrupole_coupling_size_MHz": 5.71, "highest_NQR_line_MHz": 4.31}, "H1": {"Vzz_1e21_V_per_m2": 2.76, "asymmetry": 0.08, "isotope": "2H", "quadrupole_coupling_size_MHz": 0.191, "highest_NQR_line_MHz": 0.147}, "H2": {"Vzz_1e21_V_per_m2": 2.7, "asymmetry": 0.08, "isotope": "2H", "quadrupole_coupling_size_MHz": 0.187, "highest_NQR_line_MHz": 0.144}, "H3": {"Vzz_1e21_V_per_m2": 2.84, "asymmetry": 0.07, "isotope": "2H", "quadrupole_coupling_size_MHz": 0.196, "highest_NQR_line_MHz": 0.15}, "H4": {"Vzz_1e21_V_per_m2": 2.81, "asymmetry": 0.04, "isotope": "2H", "quadrupole_coupling_size_MHz": 0.194, "highest_NQR_line_MHz": 0.148}, "H5": {"Vzz_1e21_V_per_m2": 2.83, "asymmetry": 0.04, "isotope": "2H", "quadrupole_coupling_size_MHz": 0.196, "highest_NQR_line_MHz": 0.149}, "H6": {"Vzz_1e21_V_per_m2": 2.72, "asymmetry": 0.03, "isotope": "2H", "quadrupole_coupling_size_MHz": 0.188, "highest_NQR_line_MHz": 0.142}, "H7": {"Vzz_1e21_V_per_m2": 2.77, "asymmetry": 0.05, "isotope": "2H", "quadrupole_coupling_size_MHz": 0.191, "highest_NQR_line_MHz": 0.146}, "H8": {"Vzz_1e21_V_per_m2": 2.87, "asymmetry": 0.04, "isotope": "2H", "quadrupole_coupling_size_MHz": 0.199, "highest_NQR_line_MHz": 0.151}}}, "structure": {"cell": {"a": 7.957, "b": 8.174, "c": 8.885, "alpha": 81.51, "beta": 66.03, "gamma": 85.27}, "sites": [["Ni", "1a", 0, 0, 0], ["C", "2i", 0.0878, 0.8368, 0.3094], ["C", "2i", 0.1514, 0.4285, 0.1317], ["C", "2i", 0.1872, 0.6339, 0.4641], ["C", "2i", 0.2293, 0.3022, 0.8523], ["C", "2i", 0.2819, 0.5088, 0.9869], ["C", "2i", 0.3029, 0.8665, 0.7034], ["C", "2i", 0.3226, 0.4427, 0.8415], ["C", "2i", 0.3819, 0.1684, 0.343], ["C", "2i", 0.4308, 0.0973, 0.197], ["C", "2i", 0.4796, 0.8133, 0.606], ["N", "2i", 0.0446, 0.9012, 0.2036], ["N", "2i", 0.0704, 0.291, 0.1361], ["N", "2i", 0.1103, 0.2285, 0.9957], ["N", "2i", 0.1317, 0.7841, 0.4328], ["N", "2i", 0.2396, 0.5039, 0.5053], ["N", "2i", 0.2654, 0.9283, 0.8444], ["N", "2i", 0.3977, 0.9476, 0.8949], ["H", "2i", 0.1089, 0.4736, 0.251], ["H", "2i", 0.1865, 0.8578, 0.6718], ["H", "2i", 0.2471, 0.2464, 0.7436], ["H", "2i", 0.2412, 0.2078, 0.4115], ["H", "2i", 0.346, 0.6191, 0.9906], ["H", "2i", 0.3316, 0.0745, 0.1481], ["H", "2i", 0.4215, 0.4954, 0.7222], ["H", "2i", 0.4964, 0.2429, 0.5042]], "relaxed_in": "r²SCAN+rVV10", "starting_structure": "a measured one from the Crystallography Open Database"}, "ground_state": {"method": "r²SCAN+rVV10", "program": "our DFT code", "energy_above_hull_meV_per_atom": 324, "magnetic_order": "ferromagnetic", "kind_of_order_is_decided_in_this_method": false}, "notes_on_the_results": {"notes": ["By Löwdin's projections, N2's p orbital along the axis of Vzz holds 1.59 electrons, and the two across it 1.07 each on average; N3's p orbital along the axis of Vzz holds 1.53 electrons, and the two across it 1.12 each on average; N7's p orbital along the axis of Vzz holds 1.59 electrons, and the two across it 1.07 each on average. These counts move charge from anions to cations, so they compare only between sites with like neighbours, and to about 0.03 electron. In our tests such counts followed large changes of a gradient, but not always those of about 10%.", "The remaining notes are on the crystal's structure and ground state.", "Its volume ends 6% smaller than in the measured structure from which it began. The calculation leaves out thermal and zero-point expansion.", "The magnetic order is undecided, since the lowest states are too close to rank with confidence. The spins lie 8.0 Å or more apart and hardly couple, so they would be paramagnetic at all but the lowest temperatures."]}, "run_times": {"this_property": ["Our DFT code, r²SCAN+rVV10 single point with electric field gradients (51 atoms, 80 k-points, spin-polarised): 76 s on 16 vCPUs (AMD EPYC).", "Our DFT code, r²SCAN+rVV10 single point (51 atoms, 80 k-points, spin-polarised): 96 s on 16 vCPUs (AMD EPYC).", "Together these used 46 vCPU-minutes."]}}